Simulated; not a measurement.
{"formula": "BeCl2", "space_group": "Ibam", "property": "relaxed structure and ground state", "method": {"name": "r²SCANh", "program": "dft", "in_general": "The crystal is relaxed with density functional theory in a plane-wave PAW code, using r²SCANh, a hybrid of r²SCAN with a tenth of exact exchange, with spin. DFT starts from a learned potential's guess (PET-MAD or PET-OMat) where that lies near the starting structure, and from the starting structure too where the guess goes far. A few collinear magnetic orders are tried wherever a moment survives, and the relaxation keeps the starting symmetry unless such an order lowers it. All this is at 0 K, for perfectly ordered crystals, without zero-point energy, spin–orbit coupling, a Hubbard U or long-range dispersion forces. Here r²SCAN relaxes each crystal first and searches its magnetic orders. r²SCANh then relaxes it again on a coarser k-mesh, and its energy is corrected to the usual mesh by the change that r²SCAN shows between the two. That leaves an error of about 2 meV per atom in an insulator, and up to 20 in a metal. Where both functionals give a crystal no moments and a gap of over 0.15 eV, and r²SCAN shows that the coarser mesh displaces its structure, that is corrected in the same way."}, "structure": {"cell": {"a": 5.407, "b": 10.074, "c": 5.224}, "sites": [["Be", "4a", 0, 0, 0.25], ["Cl", "8j", 0.2024, 0.1089, 0]], "relaxed_in": "r²SCANh", "starting_structure": "a measured one from the Crystallography Open Database", "before_relaxation": {"space_group": "Ibam", "cell": {"a": 5.285, "b": 9.807, "c": 5.227}, "sites": [["Be", "4a", 0, 0, 0.25], ["Cl", "8j", 0.207, 0.1117, 0]]}}, "values": {"volume_Å3_per_atom": 23.71, "density_g_per_cm3": 1.87, "formation_energy_eV_per_atom": -1.654, "band_gap_eV": 7.93, "least_direct_gap_eV": 8.22, "magnetic_order": "none"}, "measured": ["Measured at an unlisted temperature: a = 5.285 Å, b = 9.807 Å and c = 5.227 Å (Zhurnal Neorganicheskoi Khimii 45, 1619, 2000; COD 1526848). The relaxed volume is 5.0% larger. In the measured cell, the relaxed fractional coordinates put every atom within 0.04 Å of its measured place."], "notes_on_the_results": {"notes": ["Relaxed BeCl₂: space group Ibam, 6 atoms in the primitive cell, 23.71 Å³ per atom, 1.87 g/cm³", "Neighbours: Be has 4 Cl at 2.03 Å [BeCl₄ tetrahedron, angles 100 to 115°]. Cl has 2 Be at 2.03 Å (80° apart). The shortest Be–Be distance is 2.61 Å.", "The strongest bonds, judged by their lengths, form chains, and the shortest contact between those is Cl–Cl at 3.89 Å.", "Formation energy: −1.654 eV per atom, from hcp Be (space group P6_3/mmc) and Cl₂ molecules.", "Magnetism: no moments.", "r²SCAN had relaxed the crystal to 23.70 Å³ per atom.", "Band gap (r²SCANh): 7.93 eV, indirect, from a point near k = (0.53, 0, 0) to Γ. The least direct gap is 8.22 eV, at Γ. On this structure r²SCAN's gap is 7.21 eV, and its least direct gap is 7.49 eV. Here k is in the reciprocal axes of the conventional cell."]}, "run_times": {"this_calculation": ["r²SCAN single point, 3 runs (6 atoms): from 6 s (3×3×3 k-mesh) to 10 s (245 k-points) on 4 vCPUs (Intel Xeon), summing to 26 s.", "r²SCAN relaxation, 2 runs (6 atoms): 8 s (245 k-points, 2 steps) and 9 s (72 k-points, 7 steps) on 4 vCPUs (AMD EPYC).", "r²SCANh relaxation (6 atoms, 3×3×3 k-mesh, 4 steps): 13 s on 16 vCPUs (AMD EPYC).", "r²SCAN single point with band energies, 2 runs (6 atoms, 72 k-points): 4 s (bands at 11 k-points) and 9 s (bands at 96 k-points) on 4 vCPUs (AMD EPYC).", "r²SCANh single point with band energies (6 atoms, 32 k-points, bands at 3 k-points): 6 s on 16 vCPUs (AMD EPYC).", "Together these used 8.8 vCPU-minutes."]}}